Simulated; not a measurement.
{"formula": "Cu2Au2Se7", "space_group": "P-1", "property": "band gap", "method": {"name": "HSE06, without phonons or spin–orbit coupling, but for the values that name the coupling", "program": "dft", "known_error": "In our tests on 80 compounds of Cu or Ag, HSE06 missed the measured gap by 0.35 eV on average, and was usually too narrow."}, "notes": ["HSE06's band edges were sought on its k-mesh, at points where the ground state's bands lie at or near their edges, and where its own levels pointed to a narrower gap. So a place that symmetry doesn't fix is usually taken from those bands, and is only rough.", "The change that spin–orbit coupling makes to the gap is from HSE06 made self-consistent with it.", "Coordinates of k are in the reciprocal axes of the conventional cell."], "values": {"band_gap_eV": 0.77, "gap_type": "indirect", "valence_top_at": "zone-boundary point k = (0.5, 0, −0.5)", "conduction_bottom_at": "near k = (0.25, −0.13, 0.13)", "least_direct_gap_eV": 1.11, "least_direct_gap_at": "near k = (0.23, −0.02, 0.1)", "band_gap_with_spin_orbit_eV": 0.81, "least_direct_gap_with_spin_orbit_eV": 1.13}, "structure": {"cell": {"a": 5.551, "b": 7.295, "c": 7.815, "alpha": 112.77, "beta": 98.75, "gamma": 100.02}, "sites": [["Cu", "2i", 0.325, 0.3072, 0.1067], ["Au", "2i", 0.1361, 0.2778, 0.6357], ["Se", "1a", 0, 0, 0], ["Se", "2i", 0.1625, -0.0016, 0.3367], ["Se", "2i", 0.2173, 0.5306, 0.9759], ["Se", "2i", 0.3756, 0.5803, 0.6047]], "relaxed_in": "r²SCAN+rVV10", "starting_structure": "a calculated one from the Alexandria database"}, "ground_state": {"method": "r²SCAN+rVV10", "program": "dft", "energy_above_hull_meV_per_atom": 143, "band_gap_eV": 0.33, "band_gap_with_spin_orbit_eV": 0.36, "magnetic_order": "none"}, "run_times": {"this_property": ["HSE06 single point with band energies, 2 runs (11 atoms): 19 s (18 k-points, bands at 3 k-points) and 32 s (60 k-points, bands at 11 k-points) on 16 vCPUs (AMD EPYC).", "HSE06 single point (11 atoms, 60 k-points): 41 s on 16 vCPUs (AMD EPYC).", "HSE06+SOC single point with band energies (11 atoms, 18 k-points, bands at 3 k-points): 1.9 min on 32 vCPUs (AMD EPYC).", "Together these used 84 vCPU-minutes."]}}